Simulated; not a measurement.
{"material": "amorphous Sc₀.₆Ti₀.₄O₁.₇ on 4H-SiC", "family": "amorphous insulators on GaN and silicon carbide", "design": {"channel": "4H-SiC", "host": "Sc", "guest": "Ti", "share": 0.4, "nitrogen": 0}, "what": "one cell of amorphous Sc₀.₆Ti₀.₄O₁.₇", "formula": "Sc24Ti16O68", "method": "Quenched from the melt with the learned potential PET-MAD, which also gave the vibrations, and relaxed with its cell in r²SCAN (our DFT code). The gap with vibrations is from one snapshot, so its difference from the gap at rest is noisy. A gap is at Γ. It passes over one filled level for every 20 anions, and up to as many empty ones that are spread over fewer than ten atoms. The optical permittivity is from r²SCAN in VASP.", "check_against_measurements": {"summary": "Barriers for holes were compared with 18 photoemission values from three groups, mostly of simple oxides on GaN. A change of insulator within one group's values was 0.63 eV off, against 1.03 eV for predicting no change, but among the metal oxides alone it was hardly better than predicting no change. Barriers for electrons failed the same check (1.6 eV off, no better than no change), and oxynitrides, the interface's own dipole and the other properties are unchecked.", "properties": {"barrier for holes": {"bar": "missed, with an error in a change of 0.63 eV, where 0.5 was allowed and predicting no change gives 1.03", "least_change_taken_as_resolved": "0.65 eV"}}, "failed": {"barrier for electrons": "an error in a change of 1.63 eV, against a bar of 0.50 and 1.60 for predicting no change"}}, "known_limit": "Against 12 measured cases on GaN and SiC, ten of this method's conduction edges were within about 0.8 eV, as often high as low. MgO's was about 3 eV too low, and that of an oxide of Al and Ti 1.5 eV too high. So a change in the barrier for electrons between insulators was no better than predicting none.", "caveats": ["By our own rule, a cell is partly crystallised if its cations' strongest Bragg peak is over half a perfect crystal's. Glassy ones have 0.15 to 0.4 of it, and some lie between.", "The hybrid's gaps of these glasses can miss those of real films by about 2 eV either way. Silica's is 9.9 eV against a measured 8.9 (Afanas'ev and Stesmans, 2000), and MgO's barriers on GaN are 2.3 eV for holes and 0.1 for electrons, against a measured 1.2 and 2.8 (Supardan and colleagues, 2019)."], "quench_ps": 14.1, "partly_crystallised": false, "density_g_cm3": 3.502, "optical_permittivity_zz": 4.155, "gap_ev": {"r2scan": 3.738, "hse06": 4.975, "dielectric_dependent_pbe0": 5.654, "dielectric_dependent_pbe0_with_vibrations": 5.38}, "cations": {"Sc": {"anions_around": 5.958, "median_bond_angstrom": 2.118}, "Ti": {"anions_around": 5.25, "median_bond_angstrom": 1.912}}, "largest_force_left_ev_angstrom": 0.042, "structure_from_learned_potential": {"lattice_angstrom": [[11.194, 0.0, 0.0], [0.0, 11.194, 0.0], [0.0, 0.0, 11.194]], "sites_fractional": [["Ti", 0.1267, 0.4836, 0.1127], ["O", 0.1036, 0.4226, 0.7248], ["O", 0.3774, 0.1799, 0.6146], ["Ti", 0.2595, 0.5096, 0.439], ["Sc", 0.192, 0.5153, 0.8689], ["Ti", 0.7055, 0.3283, 0.7633], ["O", 0.1449, 0.2311, 0.5527], ["Sc", 0.3617, 0.6403, 0.6794], ["Sc", 0.3905, 0.5634, 0.1563], ["O", 0.8763, 0.3945, 0.8379], ["Sc", 0.5484, 0.8163, 0.1576], ["O", 0.3339, 0.4754, 0.7661], ["O", 0.3807, 0.5785, 0.3476], ["Sc", 0.1032, 0.0722, 0.23], ["Sc", 0.921, 0.7101, 0.5822], ["Sc", 0.6598, 0.6688, 0.8653], ["Ti", 0.597, 0.8045, 0.603], ["O", 0.187, 0.3728, 0.9805], ["Sc", 0.8729, 0.2675, 0.1951], ["O", 0.5689, 0.5865, 0.2002], ["O", 0.9154, 0.7448, 0.3937], ["O", 0.9198, 0.5383, 0.5223], ["O", 0.4446, 0.1674, 0.1191], ["Ti", 0.5472, 0.9887, 0.3986], ["O", 0.036, 0.5478, 0.9599], ["O", 0.0083, 0.8618, 0.8194], ["Sc", 0.2509, 0.3196, 0.6732], ["O", 0.1344, 0.0018, 0.41], ["O", 0.5857, 0.3487, 0.2474], ["O", 0.5957, 0.4376, 0.4915], ["O", 0.5313, 0.3592, 0.7382], ["O", 0.2718, 0.2154, 0.8237], ["O", 0.6528, 0.7437, 0.0216], ["O", 0.3859, 0.9452, 0.4219], ["Ti", 0.9463, 0.458, 0.7017], ["O", 0.7293, 0.152, 0.2031], ["O", 0.5574, 0.9848, 0.2363], ["O", 0.5839, 0.9621, 0.5707], ["O", 0.7417, 0.9558, 0.3876], ["Sc", 0.6497, 0.0701, 0.7258], ["O", 0.7476, 0.7621, 0.559], ["O", 0.993, 0.1155, 0.8697], ["O", 0.7052, 0.2016, 0.8479], ["Ti", 0.5686, 0.1881, 0.2289], ["Sc", 0.3246, 0.0144, 0.0525], ["O", 0.83, 0.5974, 0.1503], ["O", 0.5714, 0.788, 0.3852], ["Ti", 0.3301, 0.0832, 0.7587], ["O", 0.7322, 0.5914, 0.3685], ["Sc", 0.1703, 0.8617, 0.7235], ["O", 0.0047, 0.7643, 0.0428], ["O", 0.9929, 0.3717, 0.0999], ["Sc", 0.8646, 0.4836, 0.9917], ["O", 0.8364, 0.6678, 0.9212], ["O", 0.4345, 0.4333, 0.0095], ["Ti", 0.6972, 0.4784, 0.2099], ["O", 0.6568, 0.215, 0.6236], ["O", 0.2652, 0.4265, 0.1956], ["O", 0.2396, 0.6094, 0.0514], ["O", 0.7985, 0.9824, 0.7615], ["O", 0.4763, 0.6357, 0.8453], ["O", 0.8225, 0.3647, 0.6337], ["Sc", 0.5564, 0.5904, 0.4073], ["O", 0.9604, 0.1262, 0.1166], ["O", 0.833, 0.9244, 0.0214], ["O", 0.4861, 0.0318, 0.7971], ["O", 0.1724, 0.7697, 0.3342], ["O", 0.3783, 0.7493, 0.2031], ["Sc", 0.5132, 0.2894, 0.5568], ["Sc", 0.3456, 0.7711, 0.3785], ["Sc", 0.8264, 0.9963, 0.1926], ["Ti", 0.1114, 0.2788, 0.4036], ["O", 0.9874, 0.2099, 0.3302], ["O", 0.1633, 0.6877, 0.8118], ["Sc", 0.2716, 0.0872, 0.4879], ["Ti", 0.0568, 0.864, 0.4006], ["O", 0.3479, 0.8097, 0.7074], ["Sc", 0.9329, 0.5695, 0.3268], ["O", 0.2792, 0.9632, 0.877], ["Sc", 0.7712, 0.4331, 0.4794], ["O", 0.0683, 0.5988, 0.212], ["O", 0.5287, 0.1559, 0.395], ["O", 0.8333, 0.4058, 0.3125], ["Sc", 0.0644, 0.2227, 0.9879], ["Ti", 0.7484, 0.8001, 0.3777], ["O", 0.9769, 0.9338, 0.2669], ["Sc", 0.4446, 0.8624, 0.8524], ["O", 0.6083, 0.811, 0.7631], ["O", 0.9402, 0.6203, 0.7369], ["O", 0.5026, 0.668, 0.5697], ["O", 0.7535, 0.3839, 0.0911], ["O", 0.1096, 0.4474, 0.3963], ["O", 0.2025, 0.1578, 0.0803], ["O", 0.2294, 0.1945, 0.3322], ["Ti", 0.8208, 0.7526, 0.0691], ["O", 0.2247, 0.0133, 0.6492], ["O", 0.3366, 0.4009, 0.5255], ["O", 0.4562, 0.8929, 0.0259], ["Sc", 0.1644, 0.7574, 0.1464], ["Ti", 0.0104, 0.7038, 0.8867], ["Sc", 0.3234, 0.2985, 0.0797], ["O", 0.2515, 0.6389, 0.5324], ["O", 0.2036, 0.9328, 0.1473], ["O", 0.6603, 0.4863, 0.8666], ["Ti", 0.9055, 0.9838, 0.8748], ["O", 0.0585, 0.824, 0.5682], ["O", 0.7477, 0.8182, 0.2094], ["Ti", 0.4876, 0.4676, 0.8588]]}, "structure_after_r2scan": {"lattice_angstrom": [[11.066, -0.022, -0.322], [-0.022, 11.219, -0.188], [-0.322, -0.188, 11.213]], "sites_fractional": [["Ti", 0.1264, 0.4764, 0.1078], ["O", 0.1058, 0.425, 0.7217], ["O", 0.3837, 0.1818, 0.6219], ["Ti", 0.261, 0.4997, 0.4328], ["Sc", 0.1945, 0.5209, 0.8736], ["Ti", 0.7114, 0.3299, 0.7594], ["O", 0.1468, 0.2306, 0.5581], ["Sc", 0.3608, 0.6389, 0.674], ["Sc", 0.389, 0.5505, 0.1545], ["O", 0.8791, 0.3913, 0.8347], ["Sc", 0.5447, 0.7995, 0.159], ["O", 0.332, 0.4811, 0.7654], ["O", 0.381, 0.5641, 0.3446], ["Sc", 0.0991, 0.0675, 0.228], ["Sc", 0.9266, 0.7083, 0.5831], ["Sc", 0.6651, 0.6732, 0.8585], ["Ti", 0.6002, 0.8099, 0.5968], ["O", 0.1703, 0.3685, 0.9655], ["Sc", 0.8667, 0.2693, 0.1888], ["O", 0.5679, 0.5964, 0.1915], ["O", 0.9166, 0.7428, 0.3948], ["O", 0.9287, 0.5369, 0.5193], ["O", 0.4442, 0.1701, 0.1141], ["Ti", 0.5463, 0.9927, 0.3928], ["O", 0.0323, 0.5474, 0.9588], ["O", 0.0043, 0.8628, 0.8301], ["Sc", 0.2589, 0.3231, 0.6784], ["O", 0.1247, 0.008, 0.4191], ["O", 0.5864, 0.363, 0.2544], ["O", 0.5998, 0.4458, 0.5013], ["O", 0.5336, 0.3653, 0.7324], ["O", 0.3062, 0.2296, 0.8394], ["O", 0.6518, 0.747, 0.0154], ["O", 0.3871, 0.9462, 0.4236], ["Ti", 0.9472, 0.4596, 0.7025], ["O", 0.72, 0.1561, 0.2061], ["O", 0.5459, 0.9761, 0.2342], ["O", 0.5896, 0.9658, 0.5687], ["O", 0.7422, 0.9584, 0.3888], ["Sc", 0.6506, 0.0741, 0.7257], ["O", 0.7499, 0.7603, 0.5564], ["O", 0.9928, 0.1117, 0.8633], ["O", 0.7092, 0.2084, 0.8481], ["Ti", 0.5641, 0.203, 0.2322], ["Sc", 0.3265, 0.0115, 0.0638], ["O", 0.8326, 0.5979, 0.152], ["O", 0.5734, 0.7867, 0.3785], ["Ti", 0.3425, 0.0885, 0.7679], ["O", 0.7311, 0.5882, 0.3663], ["Sc", 0.1667, 0.8719, 0.7372], ["O", 0.0083, 0.7639, 0.0518], ["O", 0.987, 0.371, 0.098], ["Sc", 0.8563, 0.4845, 0.9874], ["O", 0.8374, 0.6689, 0.9258], ["O", 0.4348, 0.4358, 0.9997], ["Ti", 0.7006, 0.4897, 0.2045], ["O", 0.6584, 0.2168, 0.6241], ["O", 0.2691, 0.4103, 0.1757], ["O", 0.2409, 0.6017, 0.0507], ["O", 0.7911, 0.9765, 0.7713], ["O", 0.4832, 0.6354, 0.8351], ["O", 0.8232, 0.3677, 0.6267], ["Sc", 0.5571, 0.5872, 0.4067], ["O", 0.9512, 0.1243, 0.1107], ["O", 0.8301, 0.9219, 0.0286], ["O", 0.4954, 0.0275, 0.8021], ["O", 0.1758, 0.7795, 0.3433], ["O", 0.3694, 0.7405, 0.2116], ["Sc", 0.5131, 0.2941, 0.5535], ["Sc", 0.3535, 0.7662, 0.3894], ["Sc", 0.8163, 0.9973, 0.2001], ["Ti", 0.1065, 0.2699, 0.4069], ["O", 0.9778, 0.2022, 0.3279], ["O", 0.1569, 0.6903, 0.8205], ["Sc", 0.2729, 0.0841, 0.4955], ["Ti", 0.0552, 0.8663, 0.4064], ["O", 0.3354, 0.8029, 0.7186], ["Sc", 0.9471, 0.5659, 0.3266], ["O", 0.285, 0.9746, 0.8798], ["Sc", 0.7758, 0.4349, 0.4708], ["O", 0.0827, 0.5936, 0.2164], ["O", 0.5289, 0.1615, 0.3922], ["O", 0.8409, 0.4102, 0.3063], ["Sc", 0.0519, 0.2222, 0.99], ["Ti", 0.7486, 0.8014, 0.3778], ["O", 0.9718, 0.9321, 0.2661], ["Sc", 0.4486, 0.8609, 0.8556], ["O", 0.6047, 0.8096, 0.7561], ["O", 0.9297, 0.6217, 0.7378], ["O", 0.4841, 0.6876, 0.5506], ["O", 0.746, 0.3869, 0.0869], ["O", 0.1086, 0.436, 0.3858], ["O", 0.1986, 0.155, 0.074], ["O", 0.2244, 0.1876, 0.3374], ["Ti", 0.8249, 0.7575, 0.0728], ["O", 0.2323, 0.0154, 0.6563], ["O", 0.3392, 0.3978, 0.5291], ["O", 0.4416, 0.8738, 0.0296], ["Sc", 0.1751, 0.7542, 0.1571], ["Ti", 0.0088, 0.7045, 0.8935], ["Sc", 0.3219, 0.2898, 0.0367], ["O", 0.2454, 0.6292, 0.525], ["O", 0.2037, 0.9334, 0.1533], ["O", 0.6695, 0.49, 0.8706], ["Ti", 0.9039, 0.9837, 0.886], ["O", 0.0601, 0.8286, 0.5752], ["O", 0.7451, 0.8171, 0.2106], ["Ti", 0.4939, 0.4703, 0.8557]]}, "run_times": ["r²SCAN and HSE06 on the channel's crystal in our DFT code (8 atoms): 8 s on 16 vCPUs (Intel Xeon).", "melt, quench and vibrations of the glass with PET-MAD, 6 runs (108 atoms): 1,281 to 2,616 s each on 4 vCPUs (AMD EPYC, Intel Xeon).", "r²SCAN relaxation of the glass in our DFT code, 6 runs (108 atoms): 129 to 663 s each on 16 vCPUs (AMD EPYC, Intel Xeon).", "levels of the glass in our DFT code, once with HSE06 and twice with dielectric-dependent PBE0, 6 runs (108 atoms): 391 to 522 s each on 16 vCPUs (AMD EPYC, Intel Xeon).", "melt and quench of the insulator on the channel with PET-MAD, 10 runs (280 atoms): 583 to 1,623 s each on 16 vCPUs (AMD EPYC, Intel Xeon).", "r²SCAN relaxation of the stack in our DFT code, 10 runs (376 atoms): 268 to 751 s each on 16 vCPUs (AMD EPYC, Intel Xeon)."]}